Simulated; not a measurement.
{"formula": "Mg3HgSe4", "space_group": "P-43m", "property": "point defect", "of": {"defect": "Yb on Hg's site"}, "method": {"name": "r²SCAN+rVV10 supercell at one k-point, searched from several starting structures in PBEsol, corrected for its size, and set against HSE06's band edges", "program": "VASP 6.6.1, with our DFT code for the band edges and the permittivity, and pydefect 0.10.1 for the correction", "known_error": "Levels of a 4f shell weren't checked against measurement, but in r²SCAN Eu's lay 1.1 and 2.9 eV nearer the valence band, in two crystals, than an empirical model of spectra puts them; formation energies were 0.5 eV off for Schottky and Frenkel pairs, nearly all in halides, and a like calculation of neutral oxygen vacancies was 0.8 eV off."}, "notes": ["Charges from +2 to −2 were calculated, in a supercell of 48 atoms whose images lie 10.4 Å apart. There, at one mean-value k-point, away from Γ, VASP relaxed 15 defect structures with PBEsol, and then, with r²SCAN+rVV10, the best at each charge that the defect held. A relaxation stops, often at its first step in the second functional, once it is predicted to gain under 4 meV more in the first or 8 meV in the second, and that gain is counted. One that runs out of steps may have up to 50 meV left. The size correction (after Kumagai and Oba) uses a static permittivity of 9.2.", "An electron that might trap itself beside it wasn't sought. Only the nearest neighbours are listed, so longer bonds may be left out.", "The remaining notes are on the crystal's structure and ground state.", "The gap in r²SCAN+rVV10 is typically 20 to 30% too narrow, by our tests.", "With spin–orbit coupling a gap in r²SCAN+rVV10 is usually too narrow, so it needn't be nearer the real one than the gap without."], "caution": "Some of these results are doubtful; see the notes after them.", "values": {"stable_charges": null, "transition_levels": null, "formation_energy_with_fermi_level_at_valence_band_top_eV": null, "formation_energy_with_fermi_level_in_mid_gap_eV": null}, "structure": {"cell": {"a": 5.979}, "sites": [["Mg", "3c", 0, 0.5, 0.5], ["Hg", "1a", 0, 0, 0], ["Se", "4e", 0.2575, 0.2575, 0.2575]], "relaxed_in": "r²SCAN+rVV10", "starting_structure": "a calculated one, made by putting other elements into a structure from the Materials Project or the Crystallography Open Database and relaxing it with the learned potential PET-OMat"}, "ground_state": {"method": "r²SCAN+rVV10", "program": "our DFT code", "energy_above_hull_meV_per_atom": 31, "magnetic_order": "none"}, "notes_on_the_results": {"notes": ["The band edges are HSE06's, by our DFT code, 2.3 eV apart. Aligned by the mean electrostatic potential, HSE06's valence-band top lies 0.31 eV below r²SCAN+rVV10's, and its conduction-band bottom 0.19 eV above r²SCAN+rVV10's, whose gap is 1.83 eV with the supercell's settings. These values leave out spin–orbit coupling, which narrows the ground state's gap by 0.12 eV. Unless it is said below, a deep level stays put while those edges move, so its depth changes by that edge's shift.", "The defect's levels aren't settled, since at a charge of +2, −1 and −2 a run didn't finish or didn't settle.", "The study goes on without counting those runs of the defect, so none of the numbers below is settled. That leaves no calculated state at a charge of −1, though one there may be stable. It may lie far lower, so any formation energy below may be far too high, and any charge beyond those that were calculated is a guess. As the Fermi level rises through the gap, the defect's charge goes from +1 to 0. (+1/0) lies 1.11 eV above the valence-band top and 1.22 eV below the conduction-band bottom.", "At a charge of 0, it has 4 Se at 2.76 Å, where Hg had 4 Se at 2.67 Å. At a charge of +1, with one unpaired electron and 94% of the atoms' spin on one Yb, it has 4 Se at 2.69 to 2.72 Å, where Hg had 4 Se at 2.67 Å.", "Formation energy, not settled: 1.09 eV with the Fermi level in mid-gap (−0.02 eV at the valence-band top and 1.09 eV at the conduction-band bottom), under the conditions of growth that favour the defect most, with chemical potentials, counted from the elements at 0 K, of −4.17 eV for Yb and 0.00 eV for Hg, in equilibrium with elemental Hg, solid HgSe from the Materials Project and solid Yb₃Se₄ (structure by analogy). Where the energy is below zero, the defect would form until it had moved the Fermi level. These energies put the crystal 31 meV per atom above its competing phases of other formulas, so it is taken as level with them, which narrows the chemical potentials' range or fixes them.", "At a charge of +1 the defect can capture an electron from the conduction-band bottom, which frees 1.22 eV. Its luminescence isn't settled, since its levels aren't, so these numbers are only for information. The atoms then move, by 1.3 amu^½ Å in mass-weighted distance, and give 0.21 eV to phonons, so the emission peaks at 1.02 eV. Of that relaxation, 0.12 eV is the correction for the cell's size, mostly for the ions' polarisation beyond it. The motion and its forces are only those within the cell. By the forces that set off that motion, the phonons' mean energy is 27 meV, and so the Huang–Rhys factor is 7.7. That makes the band 0.18 eV wide at half its height in the cold, and 0.25 eV at 300 K. The two states' parabolas cross 1.2 eV up, which is the classical barrier to capture without light. Any error in HSE06's gap passes into these energies.", "At a charge of +2, −1 and −2 at least one starting structure didn't settle, or rearranged the whole cell, and is left out. Where Yb has a partly filled d or f shell, its levels are less sure, since r²SCAN misplaces such a shell. Spin–orbit coupling is left out, though it is strong in the f shell of Yb.", "Another form of this crystal is 1 meV per atom lower, so this one may be unstable to a distortion that this supercell can't hold."]}, "run_times": {"this_property": ["Our DFT code, r²SCAN single point, 2 runs (8 atoms): 7 s (54 k-points) and 8 s (256 k-points) on 4 vCPUs.", "Our DFT code, r²SCAN single point with band energies, 2 runs (8 atoms, 54 k-points): 6 s (bands at 2 k-points) and 9 s (bands at 19 k-points) on 4 vCPUs.", "Our DFT code, HSE06 single point (8 atoms, 54 k-points): 16 s on 16 vCPUs (AMD EPYC).", "Our DFT code, r²SCAN single point with band energies (8 atoms, 5×5×5 k-mesh, bands at 4 k-points): 8 s on 4 vCPUs (Intel Xeon 6975P-C).", "Our DFT code, r²SCAN DFPT Γ-point phonons, permittivity and Born charges with their ground state (8 atoms, 5×5×5 k-mesh, further k-points of its own for the field's response): 93 s on 4 vCPUs (Intel Xeon 6975P-C).", "pydefect, finite-size charge corrections, 11 runs: 2 to 3 s each on 4 vCPUs (AMD EPYC), summing to 28 s.", "Its runs, timed or not, include those on the perfect crystal, and any on an element, but not those behind its hull of competing phases."]}}